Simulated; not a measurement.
{"formula": "SmFe4Al8", "space_group": "I4/mmm", "property": "plasma frequency and Fermi velocity", "method": {"name": "r²SCAN", "program": "Our DFT code and BoltzTraP2 26.3.1", "known_error": "In our tests on 28 metals, its plasma frequencies missed the measured ones by 13% in the median and were mostly too high, most of all in the magnets Fe and FeSn, at 1.7 and 2.6 times the measured."}, "notes": ["BoltzTraP2 interpolated the bands from 714 irreducible k-points. The sums over the Fermi surface are at 300 K, without spin–orbit coupling. The plasma frequency is Drude's, unscreened. All electrons are taken to have one mean free path λ, which isn't calculated. Correlations that make electrons heavier are left out.", "These are the figures of the magnetic order that is given, and can change much with that order.", "The remaining notes are on the crystal's structure and ground state.", "Sm is calculated as trivalent, with its 4f electrons held in the core, so their moment and levels are left out. Its PAW file is pslibrary's, regenerated with an added f projector that was set by agreement with VASP.", "r²SCAN can give a metal moments that are too large, or that the real one lacks, and can choose the wrong order."], "caution": "The crystal's structure or ground state is in some doubt; see the notes after the results.", "values": {"plasma_frequency_eV": 3.85, "rms_fermi_velocity_1e5_m_per_s": 4.03, "resistivity_times_mean_free_path_1e-16_ohm_m2": 15.5, "lowest_plasma_frequency_eV": 3.06, "highest_plasma_frequency_eV": 4.19, "resistivity_times_mean_free_path_along_best_axis_1e-16_ohm_m2": 13.2, "resistivity_times_mean_free_path_along_worst_axis_1e-16_ohm_m2": 24.1, "spin_polarisation_of_current_percent": 20}, "structure": {"cell": {"a": 8.767, "c": 5.002}, "sites": [["Sm", "2a", 0, 0, 0], ["Fe", "8f", 0.25, 0.25, 0.25], ["Al", "8i", 0.3428, 0, 0], ["Al", "8j", 0.276, 0.5, 0]], "relaxed_in": "r²SCAN", "starting_structure": "a calculated one from the Materials Project"}, "ground_state": {"method": "r²SCAN", "program": "our DFT code", "energy_above_hull_meV_per_atom": 0, "magnetic_order_without_4f_moments": "ferromagnetic", "kind_of_order_is_decided_in_this_method": false}, "notes_on_the_results": {"notes": ["The plasma frequency is 4.19 eV in the ab plane and 3.06 along c, with a root mean square of 3.85.", "The resistivity times λ is 13.2 × 10⁻¹⁶ Ω m² in the ab plane and 24.1 along c, with a harmonic mean of 15.5.", "The mean plasma frequency is 2.99 eV for the majority spin and 2.43 eV for the minority spin, which add in squares. In these sums the two spins have 0.14 and 0.37 states per eV and atom, with root-mean-square velocities of 5.93 and 3.00 × 10⁵ m/s. With one relaxation time, the current's spin polarisation is 20%, in favour of the majority spin.", "The remaining notes are on the crystal's structure and ground state.", "The magnetic order is undecided, since the lowest states are too close to rank with confidence."]}, "run_times": {"this_property": ["Our DFT code, r²SCAN single point with band energies, 8 runs (13 atoms, 500 k-points, spin-polarised): from 15 s (bands at 51 k-points) to 31 s (bands at 320 k-points) on 16 vCPUs (AMD EPYC), summing to 3.3 min.", "BoltzTraP2, band interpolation and Boltzmann transport, 4 runs (13 atoms): from 9 s (13 bands, 51 irreducible k-points) to 15 s (14 bands, 714 irreducible k-points) on 4 vCPUs (Intel Xeon), summing to 46 s.", "Together these used 56 vCPU-minutes."]}}